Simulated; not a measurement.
{"formula": "YSi3", "space_group": "I4/mmm", "property": "shifts of the vibrations at Γ with pressure", "method": {"name": "harmonic modes at Γ, from force constants by perturbation theory in r²SCAN, in cells with 2% less and more volume, with the shape and atoms relaxed", "program": "The DFT code, with our own scripts for the modes and their slopes", "known_error": "In our only test on a metal, Sb, the slope was nearly twice the measured one, while in 14 insulators without moments, half of 62 measured slopes, all under 10 cm⁻¹ per GPa, were met within 0.4."}, "notes": ["A Grüneisen parameter is −d ln ν/d ln V, and a slope is that times the frequency over the bulk modulus, both at zero pressure and 0 K.", "In our tests, two codes' Grüneisen parameters differed by up to 0.15 for lines above 170 cm⁻¹, and mostly by up to 0.4 for those from 90 to 150, and none under 90 was compared. For a line near 90 cm⁻¹ that pressure softens fast, they were −5.9 and −4.4.", "The k-points can move a metal's low modes far: in our tests a denser mesh raised one by half in one metal, and made a large imaginary one real in another.", "The remaining notes are on the crystal's structure and ground state.", "A real form can lie above another if it is made at high pressure or temperature. DFT can also misrank two forms, as r²SCAN puts rutile above anatase, and hcp Co above bcc."], "caution": "Some of these results are doubtful; see the notes after them.", "values": {"highest_mode_slope_cm-1_per_GPa": 3.8, "highest_mode_gruneisen_parameter": 0.87, "least_gruneisen_parameter_of_modes_from_50_cm-1": 0.27, "modes": [{"frequency_cm-1": 99, "symmetry": "Eg", "allowed_in": "Raman", "gruneisen_parameter": 2.2, "slope_cm-1_per_GPa": 2.4, "kinetic_energy_and_motion": "Y 87%"}, {"frequency_cm-1": 122, "symmetry": "Eg", "allowed_in": "Raman", "gruneisen_parameter": 0.5, "slope_cm-1_per_GPa": 0.7, "kinetic_energy_and_motion": "Y 61%, Si 39%"}, {"frequency_cm-1": 130, "symmetry": "Eu", "allowed_in": "infrared", "gruneisen_parameter": 2.1, "slope_cm-1_per_GPa": 2.9, "kinetic_energy_and_motion": "Y 77%, Si 23%"}, {"frequency_cm-1": 131, "symmetry": "A2u", "allowed_in": "infrared", "gruneisen_parameter": 3.5, "slope_cm-1_per_GPa": 5.0, "kinetic_energy_and_motion": "Y 73%, Si 27%"}, {"frequency_cm-1": 133, "symmetry": "B2g", "allowed_in": "Raman", "gruneisen_parameter": 1.5, "slope_cm-1_per_GPa": 2.1, "kinetic_energy_and_motion": "Si 100%"}, {"frequency_cm-1": 137, "symmetry": "A1g", "allowed_in": "Raman", "gruneisen_parameter": 2.4, "slope_cm-1_per_GPa": 3.6, "kinetic_energy_and_motion": "Y 87%"}, {"frequency_cm-1": 148, "symmetry": "Eu", "allowed_in": "infrared", "gruneisen_parameter": 2.3, "slope_cm-1_per_GPa": 3.7, "kinetic_energy_and_motion": "Y 56%, Si 44%"}, {"frequency_cm-1": 159, "symmetry": "B1g", "allowed_in": "Raman", "gruneisen_parameter": 1.6, "slope_cm-1_per_GPa": 2.7, "kinetic_energy_and_motion": "Y 95%"}, {"frequency_cm-1": 173, "symmetry": "B1u", "allowed_in": "neither Raman nor infrared", "gruneisen_parameter": 0.52, "slope_cm-1_per_GPa": 1.0, "kinetic_energy_and_motion": "Si 100%"}, {"frequency_cm-1": 174, "symmetry": "Eg", "allowed_in": "Raman", "gruneisen_parameter": 2.51, "slope_cm-1_per_GPa": 4.8, "kinetic_energy_and_motion": "Si 69%, Y 31%"}, {"frequency_cm-1": 175, "symmetry": "A2u", "allowed_in": "infrared", "gruneisen_parameter": 2.58, "slope_cm-1_per_GPa": 4.9, "kinetic_energy_and_motion": "Si 66%, Y 34%"}, {"frequency_cm-1": 175, "symmetry": "A2g", "allowed_in": "neither Raman nor infrared", "gruneisen_parameter": 1.27, "slope_cm-1_per_GPa": 2.4, "kinetic_energy_and_motion": "Si 100%"}, {"frequency_cm-1": 206, "symmetry": "Eu", "allowed_in": "infrared", "gruneisen_parameter": 1.72, "slope_cm-1_per_GPa": 3.8, "kinetic_energy_and_motion": "Si 91%"}, {"frequency_cm-1": 221, "symmetry": "A1g", "allowed_in": "Raman", "gruneisen_parameter": 2.54, "slope_cm-1_per_GPa": 6.1, "kinetic_energy_and_motion": "Si 89%; stretches Si–Si"}, {"frequency_cm-1": 232, "symmetry": "Eg", "allowed_in": "Raman", "gruneisen_parameter": 2.01, "slope_cm-1_per_GPa": 5.1, "kinetic_energy_and_motion": "Si 85%"}, {"frequency_cm-1": 232, "symmetry": "A2u", "allowed_in": "infrared", "gruneisen_parameter": 2.48, "slope_cm-1_per_GPa": 6.2, "kinetic_energy_and_motion": "Si 71%, Y 29%"}, {"frequency_cm-1": 232, "symmetry": "B2u", "allowed_in": "neither Raman nor infrared", "gruneisen_parameter": 2.1, "slope_cm-1_per_GPa": 5.3, "kinetic_energy_and_motion": "Si 100%"}, {"frequency_cm-1": 238, "symmetry": "Eg", "allowed_in": "Raman", "gruneisen_parameter": 2.3, "slope_cm-1_per_GPa": 6.0, "kinetic_energy_and_motion": "Si 98%; stretches Si–Si"}, {"frequency_cm-1": 241, "symmetry": "B1u", "allowed_in": "neither Raman nor infrared", "gruneisen_parameter": 1.68, "slope_cm-1_per_GPa": 4.4, "kinetic_energy_and_motion": "Si 100%"}, {"frequency_cm-1": 246, "symmetry": "Eu", "allowed_in": "infrared", "gruneisen_parameter": 1.71, "slope_cm-1_per_GPa": 4.6, "kinetic_energy_and_motion": "Si 97%; stretches Si–Si"}, {"frequency_cm-1": 256, "symmetry": "A1u", "allowed_in": "neither Raman nor infrared", "gruneisen_parameter": 1.04, "slope_cm-1_per_GPa": 2.9, "kinetic_energy_and_motion": "Si 100%"}, {"frequency_cm-1": 264, "symmetry": "B2g", "allowed_in": "Raman", "gruneisen_parameter": 0.27, "slope_cm-1_per_GPa": 0.8, "kinetic_energy_and_motion": "Si 100%; stretches Si–Si"}, {"frequency_cm-1": 269, "symmetry": "B1g", "allowed_in": "Raman", "gruneisen_parameter": 2.33, "slope_cm-1_per_GPa": 6.8, "kinetic_energy_and_motion": "Si 96%; stretches Si–Si"}, {"frequency_cm-1": 281, "symmetry": "A2u", "allowed_in": "infrared", "gruneisen_parameter": 1.77, "slope_cm-1_per_GPa": 5.4, "kinetic_energy_and_motion": "Si 87%"}, {"frequency_cm-1": 290, "symmetry": "Eg", "allowed_in": "Raman", "gruneisen_parameter": 1.37, "slope_cm-1_per_GPa": 4.3, "kinetic_energy_and_motion": "Si 96%"}, {"frequency_cm-1": 291, "symmetry": "B2u", "allowed_in": "neither Raman nor infrared", "gruneisen_parameter": 1.95, "slope_cm-1_per_GPa": 6.2, "kinetic_energy_and_motion": "Si 100%; stretches Si–Si"}, {"frequency_cm-1": 306, "symmetry": "A2g", "allowed_in": "neither Raman nor infrared", "gruneisen_parameter": 1.62, "slope_cm-1_per_GPa": 5.4, "kinetic_energy_and_motion": "Si 100%; stretches Si–Si"}, {"frequency_cm-1": 309, "symmetry": "Eu", "allowed_in": "infrared", "gruneisen_parameter": 1.61, "slope_cm-1_per_GPa": 5.4, "kinetic_energy_and_motion": "Si 96%; stretches Si–Si"}, {"frequency_cm-1": 333, "symmetry": "B1g", "allowed_in": "Raman", "gruneisen_parameter": 1.34, "slope_cm-1_per_GPa": 4.9, "kinetic_energy_and_motion": "Si 99%; stretches Si–Si"}, {"frequency_cm-1": 338, "symmetry": "A1g", "allowed_in": "Raman", "gruneisen_parameter": 1.13, "slope_cm-1_per_GPa": 4.1, "kinetic_energy_and_motion": "Si 99%; stretches Si–Si"}, {"frequency_cm-1": 385, "symmetry": "A1g", "allowed_in": "Raman", "gruneisen_parameter": 0.54, "slope_cm-1_per_GPa": 2.3, "kinetic_energy_and_motion": "Si 99%; stretches Si–Si"}, {"frequency_cm-1": 400, "symmetry": "B2g", "allowed_in": "Raman", "gruneisen_parameter": 1.03, "slope_cm-1_per_GPa": 4.5, "kinetic_energy_and_motion": "Si 100%; stretches Si–Si"}, {"frequency_cm-1": 404, "symmetry": "Eu", "allowed_in": "infrared", "gruneisen_parameter": 0.87, "slope_cm-1_per_GPa": 3.8, "kinetic_energy_and_motion": "Si 100%; stretches Si–Si"}], "bulk_modulus_GPa": 92, "percent_change_of_axes_for_1_percent_of_volume": {"a": 0.36, "c": 0.28}}, "structure": {"cell": {"a": 7.213, "c": 10.865}, "sites": [["Y", "4d", 0, 0.5, 0.25], ["Y", "4e", 0, 0, 0.1707], ["Si", "8i", 0.3287, 0, 0], ["Si", "16m", 0.187, 0.187, 0.3896]], "relaxed_in": "r²SCAN", "starting_structure": "a calculated one from the Materials Project"}, "ground_state": {"method": "r²SCAN", "program": "dft", "energy_above_hull_meV_per_atom": 161, "magnetic_order": "none"}, "notes_on_the_results": {"notes": ["If it's really a metal, free electrons largely hide the infrared lines.", "A separate calculation of its harmonic spectrum, by frozen waves, found no imaginary mode at its own wavevectors.", "The remaining notes are on the crystal's structure and ground state.", "Another structure of this formula, one built by analogy with a form of YGe₃, in space group Cmcm, lies 19 meV per atom below the crystal."]}, "run_times": {"this_property": ["r²SCAN relaxation in a fixed cell, 5 runs (16 atoms, 7×7×7 k-mesh): from 10 s (3 steps) to 19 s (4 steps) on 16 vCPUs (AMD EPYC), summing to 68 s.", "r²SCAN DFPT Γ-point phonons with their ground state, 3 runs (16 atoms, 7×7×7 k-mesh): 11 to 12 min each on 16 vCPUs (AMD EPYC), summing to 34 min.", "Together these used 9.5 vCPU-hours."]}}